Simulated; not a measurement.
{"formula": "MnInAlSe4", "space_group": "I-4", "property": "surface energy and band edges", "of": {"face": "(1 1 0)", "terminations": ["MnInSe2, with AlSe2 at 2.06 Å beneath it as cut", "AlSe2, with MnInSe2 at 2.06 Å beneath it as cut"]}, "method": {"name": "r²SCAN+rVV10 on a slab", "program": "dft"}, "notes": ["The cut breaks 2.2 Al–Se (2.40 Å), 2.2 In–Se (2.60 Å) and 2.2 Mn–Se (2.53 Å) bonds per nm², for the two new faces together.", "The slab's two sides differ, so its energy and stress are their means, and any pair of numbers is in the order of the terminations.", "The slab is bare and stoichiometric. A learned potential (PET-OMat) chose its cut.", "The remaining notes are on the crystal's structure and ground state.", "Without a U, the gap in r²SCAN+rVV10 of a compound with moments on an open d shell can be several times too narrow.", "r²SCAN+rVV10 can choose the wrong magnetic order, or give one to a crystal that really has none."], "caution": "Some of these results are doubtful; see the notes after them.", "structure": {"cell": {"a": 5.818, "c": 10.932}, "sites": [["Mn", "2a", 0, 0, 0], ["In", "2b", 0, 0, 0.5], ["Al", "2c", 0, 0.5, 0.25], ["Se", "8g", 0.2473, 0.2433, 0.1401]], "relaxed_in": "r²SCAN+rVV10", "starting_structure": "a calculated one, made by putting other elements into a structure from the Materials Project or the Crystallography Open Database and relaxing it with the learned potential PET-OMat", "slab": {"atoms": 70, "thickness_A": 20.6, "surface_cell": {"a": 6.84, "b": 13.5, "gamma": 76.9}}}, "values": {"mean_surface_energy_J_per_m2": null, "ionisation_energy_eV": null, "electron_affinity_eV": null}, "ground_state": {"method": "r²SCAN+rVV10", "program": "dft", "energy_above_hull_meV_per_atom": 0, "magnetic_order": "antiferromagnetic"}, "notes_on_the_results": {"notes": ["As cut, the slab has an electric field inside, from a polar cut or from charge that passes between its sides, and it wasn't relaxed. Another termination of this face needn't have one. Such a field tilts a slab's levels, and makes its energy depend on its thickness. So its figures are unreliable, and none is given as a value."], "on_the_method": {"known_error": "None applies, since it gives no value."}}, "run_times": {"this_property": ["The learned potential PET-OMat, first guess at the structure, which DFT may not use (14 atoms): 13 s on 4 vCPUs (AMD EPYC).", "The learned potential PET-OMat, screening and relaxations of candidate slabs, 5 runs (at most 96 atoms): from 59 s (1 face) to 5.6 min (13 faces) on 16 vCPUs (AMD EPYC), summing to 11 min.", "r²SCAN+rVV10 single point, 27 runs (spin-polarised): from 11 s (14 atoms, 36 k-points) to 27 min (84 atoms, 30 k-points, cell with vacuum) on 16 vCPUs, summing to 3.0 h.", "r²SCAN+rVV10 single point (84 atoms, 36 k-points, spin-polarised, cell with vacuum): 12 min on 32 vCPUs (AMD EPYC).", "r²SCAN+rVV10 relaxation in a fixed cell, 2 runs (4 k-points, spin-polarised, cell with vacuum): 3.6 min (84 atoms, 7 steps) and 4.0 min (56 atoms, 8 steps) on 16 vCPUs (Intel Xeon).", "r²SCAN+rVV10 single point with band energies, 2 runs (spin-polarised): 16 s (14 atoms, 24 k-points, bands at 1 k-point) and 13 min (84 atoms, 9 k-points, bands at 14 k-points, cell with vacuum) on 16 vCPUs (Intel Xeon).", "HSE06 single point with band energies (14 atoms, 24 k-points, bands at 3 k-points, spin-polarised): 1.7 min on 16 vCPUs (Intel Xeon).", "HSE06 single point (56 atoms, 4 k-points, spin-polarised, cell with vacuum): 19 min on 16 vCPUs (Intel Xeon).", "Together these used 69 vCPU-hours.", "These runs were for 8 cuts of its faces together."]}}